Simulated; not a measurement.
{"formula": "Zr3O3N2", "space_group": "Cm", "property": "relaxed structure and formation energy", "method": {"name": "r²SCAN", "program": "dft", "known_error": "On oxides and halides in our tests, it missed measured formation enthalpies by 0.07 eV per atom and volumes by 1% on average. Its competing phases and elements may have used any of our builds. Put on one zero, their energies agreed within 0.13 meV per atom in nine of ten, but about one magnetic run in fifty ended in another state."}, "notes": ["A learned potential took the relaxation's first steps, and DFT finished it. No distortion of lower symmetry was looked for, except any that an order of spins or orbitals brings, so the crystal may be unstable against one.", "The hull is built from a list of measured and predicted phases of these elements, in the same method. Most of those were relaxed by a learned potential and then loosely by DFT, which in a few left the potential's cell as it was.", "In our tests the cohesive energies of 22 transition metals missed by 0.4 eV per atom on average, and a compound carries its elements' errors in proportion.", "A label such as Zr1 counts that element's sites, in the structure's order.", "The formation energy is relative to ω-Zr (lower in r²SCAN than its usual form), O₂ molecules and N₂ molecules.", "The relaxed crystal is itself among the listed phases, one from the Materials Project.", "The gap in r²SCAN is typically 20 to 30% too narrow, by our tests."], "structure": {"cell": {"a": 10.695, "b": 4.01, "c": 10.71, "beta": 90.59}, "sites": [["Zr", "2a", 0, 0, 0], ["Zr", "2a", 0.0063, 0, 0.3839], ["Zr", "2a", 0.045, 0, 0.6924], ["Zr", "2a", 0.6716, 0, 0.193], ["Zr", "2a", 0.7194, 0, 0.5], ["Zr", "2a", 0.7266, 0, 0.8834], ["O", "2a", 0.1098, 0, 0.1952], ["O", "2a", 0.171, 0, 0.8634], ["O", "2a", 0.6166, 0, 0.7005], ["O", "2a", 0.8183, 0, 0.3289], ["O", "2a", 0.8206, 0, 0.0631], ["O", "2a", 0.9075, 0, 0.5561], ["N", "2a", 0.1601, 0, 0.5226], ["N", "2a", 0.565, 0, 0.3633], ["N", "2a", 0.5686, 0, 0.0188], ["N", "2a", 0.9092, 0, 0.8292]], "relaxed_in": "r²SCAN", "before_relaxation": {"source": "a calculated one from the Materials Project", "space_group": "Cm", "cell": {"a": 10.809, "b": 4.053, "c": 10.822, "beta": 90.49}, "sites": [["Zr", "2a", 0, 0, 0], ["Zr", "2a", 0.0074, 0, 0.3857], ["Zr", "2a", 0.0474, 0, 0.6932], ["Zr", "2a", 0.6704, 0, 0.1935], ["Zr", "2a", 0.7202, 0, 0.4994], ["Zr", "2a", 0.7275, 0, 0.885], ["O", "2a", 0.1087, 0, 0.196], ["O", "2a", 0.1727, 0, 0.8645], ["O", "2a", 0.6188, 0, 0.7012], ["O", "2a", 0.819, 0, 0.329], ["O", "2a", 0.8203, 0, 0.064], ["O", "2a", 0.9085, 0, 0.5577], ["N", "2a", 0.1614, 0, 0.5228], ["N", "2a", 0.5654, 0, 0.3645], ["N", "2a", 0.5681, 0, 0.0193], ["N", "2a", 0.9102, 0, 0.8293]]}}, "values": {"formation_energy_eV_per_atom": -2.869, "energy_above_hull_meV_per_atom": 37, "cohesive_energy_eV_per_atom": 7.27, "band_gap_eV": 3.2, "gap_is_direct": false, "least_direct_gap_eV": 3.43, "density_g_per_cm3": 5.06, "volume_Å3_per_atom": 14.35, "magnetic_order": "none", "dimensions_of_bonding": 3, "is_polar": true, "nearest_neighbours_Å": {"Zr–N": 2.04, "Zr–O": 2.04}, "neighbours": {"Zr1": "3 O (1 at 2.04, 1 at 2.35 and 1 at 2.39 Å) and 3 N (1 at 2.06 and 2 at 2.14 Å)", "Zr2": "3 O (1 at 2.09, 1 at 2.14 and 1 at 2.31 Å) and 3 N (2 at 2.11 and 1 at 2.20 Å)", "Zr3 and Zr6": "4 O at 2.06 to 2.27 Å and 2 N at 2.04 to 2.24 Å", "Zr4": "4 O (2 at 2.11 and 2 at 2.13 Å) and 2 N at 2.16 Å", "Zr5": "3 O (1 at 2.09, 1 at 2.13 and 1 at 2.42 Å) and 3 N (2 at 2.12 and 1 at 2.20 Å)", "O1 and O3": "4 Zr at 2.11 to 2.42 Å", "O2": "4 Zr (2 at 2.10, 1 at 2.26 and 1 at 2.35 Å)", "O4, O5 and O6": "3 Zr at 2.04 to 2.16 Å", "N1, N2 and N3": "4 Zr at 2.11 to 2.24 Å", "N4": "3 Zr (1 at 2.04, 1 at 2.06 and 1 at 2.07 Å)"}, "shortest_distances_of_other_pairs_Å": {"Zr–Zr": 3.17}, "lowest_mixture_of_other_formulas": [{"formula": "Zr2ON2", "space_group": "P1", "share_of_atoms": 0.625, "formation_energy_eV_per_atom": -2.404, "structure_is_from": "the Materials Project"}, {"formula": "ZrO2", "space_group": "P2_1/c", "share_of_atoms": 0.375, "formation_energy_eV_per_atom": -3.742, "structure_is_from": "the Materials Project"}], "energy_above_that_mixture_meV_per_atom": 37}, "notes_on_the_results": {"notes": ["Through their 3 O and 3 N, Zr1, Zr2 and Zr5 each share edges with 6 Zr, and corners with 4 Zr (Zr–N/O–Zr 122 to 158°). Through their 4 O and 2 N, Zr3, Zr4 and Zr6 each share edges with 6 Zr, and corners with 4 Zr (Zr–N/O–Zr 122 to 158°).", "Another structure of this formula, one from the Materials Project in space group Cm too but with its atoms arranged differently, lies 34 meV per atom below the crystal. That structure has a formation energy of −2.903 eV per atom and 14.3 Å³ per atom, and is listed with 16 atoms in its primitive cell. On its own mesh of k-points, that structure's gap is 3.1 eV in r²SCAN.", "No moments survive from a start with parallel spins.", "The band gap is indirect, from a point near k = (1, 0.23, −0.06) to the zone-boundary point k = (1, 0, −0.5). The least direct gap lies at a point near k = (0.75, 0, 0.28). Here k is in the reciprocal axes of the conventional cell."]}, "run_times": {"relaxation_and_ground_state": ["The learned potential PET-MAD, first guess at the structure, which DFT may not use (16 atoms): 14 s on 4 vCPUs (Intel Xeon).", "r²SCAN single point (16 atoms, 48 k-points, spin-polarised): 17 s on 4 vCPUs (AMD EPYC).", "r²SCAN single point (16 atoms, 160 k-points): 10 s on 16 vCPUs (AMD EPYC).", "r²SCAN relaxation (16 atoms, 48 k-points, 6 steps): 11 s on 16 vCPUs (AMD EPYC).", "r²SCAN single point with band energies (16 atoms, 48 k-points, bands at 92 k-points): 11 s on 16 vCPUs (AMD EPYC).", "r²SCAN single point with band energies (16 atoms, 48 k-points, bands at 35 k-points): 16 s on 4 vCPUs (AMD EPYC).", "Together these used 12 vCPU-minutes."]}}